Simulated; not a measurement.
{"formula": "CaNiIr2Ga4", "space_group": "R-3m", "property": "plasma frequency and Fermi velocity", "method": {"name": "r²SCAN", "program": "The DFT code and BoltzTraP2 26.3.1", "known_error": "In our tests on 28 metals, its plasma frequencies missed the measured ones by 13% in the median and were mostly too high, most of all in the magnets Fe and FeSn, at 1.7 and 2.6 times the measured."}, "notes": ["BoltzTraP2 interpolated the bands from 512 irreducible k-points. The sums over the Fermi surface are at 300 K, without spin–orbit coupling. The plasma frequency is Drude's, unscreened. All electrons are taken to have one mean free path λ, which isn't calculated. Correlations that make electrons heavier are left out."], "values": {"plasma_frequency_eV": 4.65, "rms_fermi_velocity_1e5_m_per_s": 5.16, "resistivity_times_mean_free_path_1e-16_ohm_m2": 14.7, "lowest_plasma_frequency_eV": 2.14, "highest_plasma_frequency_eV": 5.49, "resistivity_times_mean_free_path_along_best_axis_1e-16_ohm_m2": 11.4, "resistivity_times_mean_free_path_along_worst_axis_1e-16_ohm_m2": 34.5}, "structure": {"cell": {"a": 4.176, "c": 26.357}, "sites": [["Ca", "3a", 0, 0, 0], ["Ni", "3b", 0, 0, 0.5], ["Ir", "6c", 0, 0, 0.2314], ["Ga", "6c", 0, 0, 0.1341], ["Ga", "6c", 0, 0, 0.4046]], "relaxed_in": "r²SCAN", "starting_structure": "a calculated one from the Alexandria database"}, "ground_state": {"method": "r²SCAN", "program": "dft", "energy_above_hull_meV_per_atom": 73, "magnetic_order": "none"}, "notes_on_the_results": {"notes": ["The plasma frequency is 5.49 eV in the ab plane and 2.14 along c, with a root mean square of 4.65. On their own k-mesh, these sums have 0.52 states per eV and atom at the Fermi level.", "The resistivity times λ is 11.4 × 10⁻¹⁶ Ω m² in the ab plane and 34.5 along c, with a harmonic mean of 14.7."]}, "run_times": {"this_property": ["r²SCAN single point with band energies (8 atoms, 392 k-points, bands at 80 k-points): 19 s on 4 vCPUs (Intel Xeon).", "r²SCAN single point with band energies, 4 runs (8 atoms, 392 k-points): from 9 s (bands at 198 k-points) to 21 s (bands at 320 k-points) on 16 vCPUs (AMD EPYC), summing to 59 s.", "BoltzTraP2, band interpolation and Boltzmann transport, 3 runs (8 atoms, 6 bands): from 8 s (80 irreducible k-points) to 13 s (512 irreducible k-points) on 4 vCPUs (Intel Xeon), summing to 31 s.", "Together these used 19 vCPU-minutes."]}}